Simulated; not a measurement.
{"property": "adsorption energy", "adsorbate": "BuNH2", "adsorbate_name": "butylamine", "adsorbate_formula": "C4H11N", "surface": "bare W(110)", "series": ["Adsorption of ammonia and the primary amines, RNH2, on bare W(110), changing the group R", "Adsorption of butyl compounds, BuX, on bare W(110), changing the head group X", "Adsorption of BuNH2 on the close-packed faces of bare metals, changing the metal", "Adsorption of BuNH2 on the metals, nitrides and oxides that meet in selective deposition, changing the surface"], "definition": "The energy of the slab with one adsorbate, less those of the relaxed clean slab and the free adsorbate, so that a negative one means binding. It has no zero-point, thermal or spin–orbit term.", "method": "Plane-wave PAW DFT, with a dipole correction and Gaussian smearing of 0.2 eV, extrapolated to none. r²SCAN+rVV10 relaxed the slabs at a cutoff of 570 eV with a Γ-centred 3×3 mesh. rev-vdW-DF2 and vdW-DF2 each relaxed the lowest structure and its references again, with no search of its own (so a looser form may be lower in it) and with the slab scaled to its own lattice, at 510 eV (570 for vdW-DF2). The free adsorbate is in a box, at Γ with 0.01 eV of smearing, relaxed from a conformer that the learned potential OrbMol chose. The DFT code's cutoffs are the middle of a smooth edge, and its single points have its search for lower electronic states. The slab's runs have no spin.", "slab": "The slab was cut from the bulk crystal, with 4 atomic layers. The lowest 2 are held at the bulk's places. Its cell has 64 W, and one adsorbate on one side, which is 0.88 per nm².", "search": "The learned potential PET-MAD with D3 and another learned potential proposed poses from 240 starts and 48 further moves. DFT took a few steps in 10 trials, and went on to relax 3. The search was for the whole molecule, and didn't look for its reactions, whose products may lie much lower. Starts were put in contact, so a barrier may lie between the gas and a structure here.", "known_errors": "Against 16 measured energies of NH₃ and small organic molecules on Cu, Ag, Au and Pt, r²SCAN+rVV10 failed our check. It missed them by 0.22 eV on average (31% of their mean), always binding too strongly, and changes between like cases by 0.22 eV (42%). The other methods' errors in the energies were 11% in rev-vdW-DF2, 34% in vdW-DF2 and 55% in RPBE (4 cases). Against the RPA on its own structures, on Cu, Ru, Mo and TiN, r²SCAN+rVV10 bound molecules more strongly by 0.42 eV on average (44%, in 38 cases), and atoms and radicals by 0.45 eV (12%, in 17). rev-vdW-DF2 did so by 21% and 13%. In 70 random cases, two searches that were at least as thorough as this one differed by over 0.05 eV in five (by up to 1.2 eV, or about 50%), and in a sixth only one of them found a minimum with the molecule whole. So a lower structure is missed in a few per cent or more. In 25 cases, 1.3 to 2 times the area moved the energy by 0.02 eV on average (1%), and 0.19 at most. On ten metallic faces two more held layers moved CO's and O's energies by 0.06 eV on average (2%), and by 0.13 at most.", "adsorption_energy_eV": {"r²SCAN+rVV10": -1.78, "rev-vdW-DF2": -1.6, "vdW-DF2": -1.19}, "agreement": "The 3 functionals agree on the sign. They span 0.59 eV, or 33% of r²SCAN+rVV10's value.", "log10_of_the_desorption_rate_per_s": {"about": "Only an estimate, which takes the binding energy for the barrier. Its prefactor of 1e16 per second is assumed, and could be off by two or three powers of ten. Each 0.1 eV of error in the energy is about another, and r²SCAN+rVV10 mostly binds too strongly, so the true rate is probably higher, and may lie outside the range. A reaction may come first.", "150 °C": {"r²SCAN+rVV10": -5, "range_over_the_functionals": [-5, 2]}, "300 °C": {"r²SCAN+rVV10": 0, "range_over_the_functionals": [0, 6]}}, "in_r²SCAN+rVV10": {"geometry": {"about": "A bond here is a distance within 0.4 Å of the sum of two covalent radii, or 0.3 Å with H.", "binding": "Its N is bonded to 1 W of the surface.", "bonds_to_the_surface": {"adsorbate N (which had bonds to 1 C and 2 H) to surface W": {"ang": [2.29], "bond_index_ICOBI": [0.39]}}, "height_of_its_lowest_N_over_the_outermost_W_ang": 2.41, "its_most_changed_bonds_free_and_adsorbed_ang": {"C–N": [[1.461, 1.487]], "C–C": [[1.526, 1.511], [1.524, 1.519], [1.523, 1.52]], "C–H": [[1.097, 1.111], [1.095, 1.099], [1.095, 1.098], [1.092, 1.095]]}, "angles_free_and_adsorbed_deg": {"at its bonded N": [[106.0, 109.8, 109.9], [106.3, 109.3, 109.6]]}, "largest_move_in_the_slab_but_for_H_ang": {"W": 0.13}, "shortest_distance_to_its_periodic_images_ang": 4.95}, "parts_of_the_energy_eV": {"straining_the_slab": 0.12, "straining_the_adsorbate": 0.07, "between_its_periodic_images_without_the_slab": 0.0, "joining_the_two_in_those_shapes": -1.97}, "rVV10's_term_within_the_whole_eV": -0.5, "bader_charges_e": {"net_on_the_adsorbate's_atoms": 0.01, "at_its_closest_bonds_before_and_after": {"adsorbate N (which had bonds to 1 C and 2 H)": [-1.04, -1.12], "surface W": [-0.06, 0.24]}}, "dipole_of_the_free_adsorbate_debye": 1.37, "work_function_clean_and_covered_eV": [4.99, 3.85], "d_band_centre_of_the_clean_site_from_the_fermi_level_eV": {"W": 0.0}, "other_relaxed_structures": [{"binding": "Its N is bonded to 1 W of the surface.", "closest_bonds": ["adsorbate N (which had bonds to 1 C and 2 H) to surface W, 2.29 Å"], "energy_from_the_same_zero_eV": -1.72}], "structure": {"about": "In Å, from the slab's nearest atom, with z along the outward normal.", "cell_ang": [[10.951, 0.0, 0.0], [-3.65, 10.325, 0.0], [0.0, 0.0, 28.0]], "adsorbate": ["C 2.27 -4.19 3.87", "C 2.40 -2.69 3.67", "C 1.12 -2.06 3.17", "C 1.21 -0.55 3.05", "N 0.06 0.01 2.29", "H 1.51 -4.43 4.62", "H 1.98 -4.68 2.94", "H 3.22 -4.63 4.19", "H 2.71 -2.21 4.61", "H 3.20 -2.48 2.94", "H 0.27 -2.34 3.81", "H 0.87 -2.50 2.18", "H 1.24 -0.10 4.05", "H 2.13 -0.26 2.53", "H -0.80 -0.41 2.60", "H -0.02 1.01 2.49"], "nearest_atoms_of_the_slab": ["W 0.00 0.00 0.00", "W 0.91 -2.59 -0.14", "W 2.75 0.01 -0.15", "W 1.83 -5.17 -0.13", "W 3.66 -2.58 -0.14", "W -0.91 2.60 -0.15", "W -2.75 -0.01 -0.14", "W -1.84 -2.59 -0.15", "W 1.83 2.59 -0.14", "W -0.92 -5.17 -0.13"]}}, "as_the_other_functionals_relaxed_it": {"rev-vdW-DF2": {"lattice_longer_by_percent": 0.3, "bond_from_its_N_to_W_ang": 2.3}, "vdW-DF2": {"lattice_longer_by_percent": 2.7, "bond_from_its_N_to_W_ang": 2.4}}, "orbital_levels_from_the_vacuum_eV": {"about": "An empty level within 1.2 eV of the vacuum is left out.", "r²SCAN+rVV10": {"free_adsorbate": {"highest_filled": -5.62}}}, "runs_below": "They are those on the slab with its adsorbate, and any that ran out of memory. The references' had like inputs, and are left out with their warnings. The first steps were stopped after six on purpose, which the DFT code can call a failure.", "run_times": ["relaxations with a learned potential, and not DFT (80 atoms): 23 s on one shared H100.", "search for poses with the learned potential PET-MAD-S 1.6.0 and D3 (80 atoms): 789 s on 16 vCPUs (AMD EPYC).", "r²SCAN+rVV10 first steps from several poses in the DFT code, 3 runs (80 atoms): 815 to 2,120 s each on 8 vCPUs (AMD EPYC).", "r²SCAN+rVV10 relaxation, 3 runs (80 atoms): 178 to 1,232 s each on 8 vCPUs (AMD EPYC).", "run in the DFT code that needed more memory, 2 runs: 329 to 759 s each on 8 vCPUs (AMD EPYC).", "r²SCAN+rVV10 single point (80 atoms): 523 s on 16 vCPUs (AMD EPYC).", "r²SCAN+rVV10 single point, 2 runs (80 atoms): 552 to 560 s each on 8 vCPUs (AMD EPYC).", "rev-vdW-DF2 relaxation (80 atoms): 837 s on 8 vCPUs (AMD EPYC).", "rev-vdW-DF2 single point (80 atoms): 118 s on 8 vCPUs (AMD EPYC).", "vdW-DF2 relaxation (80 atoms): 1,224 s on 8 vCPUs (AMD EPYC).", "vdW-DF2 single point (80 atoms): 83 s on 16 vCPUs (AMD EPYC)."]}